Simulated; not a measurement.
{"formula": "Tl3PaNp2S6", "space_group": "C2/m", "property": "relaxed structure and formation energy", "method": {"name": "r²SCAN+rVV10", "program": "dft", "known_error": "On compounds of Pa to Cm in our tests, with or without rVV10, it missed over 50 measured formation enthalpies by 0.07 to 0.08 eV per atom and 147 volumes by 2.2% on average."}, "notes": ["A learned potential took the relaxation's first steps, and DFT finished it. No distortion of lower symmetry was looked for, except any that an order of spins or orbitals brings, so the crystal may be unstable against one.", "The values with spin–orbit coupling rest on a further run, with no atom moved and the spins started along c. All the others leave it out. With Pa to Cm we haven't tested the coupling's effect on the formation energy against measurement, and it can differ much between functionals and between programs.", "The hull is built from a list of measured and predicted phases of these elements, in the same method. Most of those were relaxed by a learned potential and then loosely by DFT, which in a few left the potential's cell as it was.", "In our tests the cohesive energies of Th to Cm missed by up to 1 eV per atom.", "Without spin–orbit coupling, which lowers free atoms of Tl, Pb, Bi and Po, the cohesive energy is too high.", "The states at the Fermi level are averaged over about 0.1 eV.", "A label such as Tl1 counts that element's sites, in the structure's order.", "Our list of phases has no other structure of this formula, so none was compared.", "Few compounds of Pa have been made, so a missing competing phase is likelier than usual.", "A partly filled 5f shell has several states in r²SCAN, and a calculation can end in one that is up to 0.1 eV per atom above the lowest, with another gap and another ranking of the magnetic orders.", "The moments on protactinium and neptunium are the spins alone, without the orbital moment, which opposes the spin and is usually as large or larger. The real moments on protactinium and neptunium, and their order, may be quite different, or they may vanish.", "Protactinium and neptunium have no stable isotopes, so this crystal is radioactive.", "r²SCAN puts the filled 5f levels of protactinium and neptunium too high and the empty ones too low, which can close a gap, and then makes its magnetic order unreliable.", "r²SCAN+rVV10 can give a metal moments that are too large, or that the real one lacks, and can choose the wrong order."], "values": {"formation_energy_eV_per_atom": -1.412, "energy_above_hull_meV_per_atom": 90, "cohesive_energy_eV_per_atom": 4.93, "band_gap_eV": 0.0, "states_at_fermi_level_per_eV_per_atom": 0.52, "unenhanced_sommerfeld_coefficient_mJ_per_K2_per_mol_of_atoms": 1.24, "density_g_per_cm3": 7.77, "volume_Å3_per_atom": 26.91, "magnetic_order": "ferromagnetic", "kind_of_order_is_decided_in_this_method": true, "net_moment_μB_per_formula_unit": 10.0, "formation_energy_with_spin_orbit_eV_per_atom": -1.324, "band_gap_with_spin_orbit_eV": 0.0, "states_at_fermi_level_with_spin_orbit_per_eV_per_atom": 0.48, "dimensions_of_bonding": 3, "is_polar": false, "nearest_neighbours_Å": {"Pa–S": 2.76, "Np–S": 2.81, "Tl–S": 3.22}, "neighbours": {"Tl1": "6 S (4 at 3.22 and 2 at 3.27 Å) [TlS₆ octahedron, angles 76 to 104°]", "Tl2": "6 S (4 at 3.23 and 2 at 3.26 Å) [TlS₆ octahedron, angles 76 to 103°]", "Pa": "6 S at 2.76 Å [PaS₆ octahedron]", "Np": "6 S (2 at 2.81, 2 at 2.82 and 2 at 2.84 Å) [NpS₆ octahedron, angles 85 to 94°]", "S1": "1 Pa at 2.76 Å, 2 Np at 2.84 Å and 3 Tl (2 at 3.23 and 1 at 3.27 Å)", "S2": "1 Pa at 2.76 Å, 2 Np at 2.81 and 2.82 Å and 3 Tl (1 at 3.22, 1 at 3.23 and 1 at 3.26 Å)"}, "lowest_mixture_of_other_formulas": [{"formula": "Tl4PaS4", "space_group": "C2/m", "share_of_atoms": 0.375, "formation_energy_eV_per_atom": -0.97, "structure_is_by_analogy": true}, {"formula": "PaNp2S5", "space_group": "Pnma", "share_of_atoms": 0.333, "formation_energy_eV_per_atom": -2.08, "structure_is_from": "Alexandria"}, {"formula": "Np2S3", "space_group": "Pnma", "share_of_atoms": 0.208, "formation_energy_eV_per_atom": -2.137, "structure_is_from": "the Materials Project"}, {"formula": "Tl", "share_of_atoms": 0.083}], "energy_above_that_mixture_meV_per_atom": 90}, "structure": {"cell": {"a": 7.05, "b": 12.217, "c": 7.855, "beta": 107.29}, "sites": [["Tl", "2a", 0, 0, 0], ["Tl", "4g", 0, 0.3314, 0], ["Pa", "2d", 0, 0.5, 0.5], ["Np", "4h", 0, 0.1675, 0.5], ["S", "4i", 0.2428, 0, 0.7048], ["S", "8j", 0.2321, 0.3372, 0.7028]], "relaxed_in": "r²SCAN+rVV10", "before_relaxation": {"source": "a calculated one from the Alexandria database", "space_group": "C2/m", "cell": {"a": 7.027, "b": 12.168, "c": 7.914, "beta": 107.19}, "sites": [["Tl", "2a", 0, 0, 0], ["Tl", "4g", 0, 0.3307, 0], ["Pa", "2d", 0, 0.5, 0.5], ["Np", "4h", 0, 0.1664, 0.5], ["S", "4i", 0.2368, 0, 0.6947], ["S", "8j", 0.2283, 0.3358, 0.6929]]}}, "notes_on_the_results": {"notes": ["Through its 6 S, each Tl shares edges with 6 Tl, 2 Pa and 4 Np, and corners with 2 Pa and 4 Np. Through its 6 S, Pa shares edges with 6 Tl and 6 Np, and corners with 6 Tl. Through its 6 S, Np shares edges with 6 Tl, 3 Pa and 3 Np, and corners with 6 Tl.", "The formation energy is relative to hcp Tl, tetragonal Pa, α-Np and orthorhombic S₈."]}, "run_times": {"relaxation_and_ground_state": ["The learned potential PET-OMat, first guess at the structure, which DFT may not use (12 atoms): 13 s on 4 vCPUs (Intel Xeon).", "r²SCAN+rVV10 single point (12 atoms, 30 k-points, spin-polarised): 3.3 min on 4 vCPUs (Intel Xeon).", "r²SCAN+rVV10 single point, 21 runs (spin-polarised): from 26 s (12 atoms, 180 k-points, light settings) to 33 min (24 atoms, 90 k-points, light settings) on 16 vCPUs, summing to 2.0 h.", "r²SCAN+rVV10 relaxation, 4 runs (spin-polarised): from 3.3 min (12 atoms, 294 k-points, 5 steps) to 61 min (24 atoms, 144 k-points, 2 steps) on 16 vCPUs, summing to 95 min.", "r²SCAN+rVV10 relaxation (24 atoms, 72 k-points, spin-polarised, 7 steps): 57 min on 32 vCPUs (Intel Xeon).", "r²SCAN+rVV10 relaxation, with its SCF unconverged (24 atoms, 72 k-points, spin-polarised): 30 min on 16 vCPUs (Intel Xeon).", "r²SCAN+rVV10 single point with band energies, 2 runs (12 atoms, 288 k-points, spin-polarised): 1.8 min (bands at 31 k-points) and 6.6 min (bands at 230 k-points) on 16 vCPUs.", "r²SCAN+rVV10 single point with density of states (12 atoms, 4×4×4 k-mesh, 8×8×8 k-mesh for the density of states, spin-polarised): 1.8 min on 16 vCPUs (Intel Xeon).", "r²SCAN+rVV10+SOC single point with density of states (12 atoms, 4×4×4 k-mesh, 8×8×8 k-mesh for the density of states): 9.0 min on 16 vCPUs (Intel Xeon).", "Together these used 101 vCPU-hours."]}}